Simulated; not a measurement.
{"formula": "Sc3TaO7", "space_group": "C222_1", "property": "Pockels effect", "method": {"name": "r²SCAN perturbation theory for χ⁽²⁾, the Raman tensors, the Born charges and the vibrations at Γ, in a clamped cell at 0 K and at low optical frequency", "program": "The DFT code, with our own scripts for combining those by Veithen, Gonze and Ghosez's formula", "known_error": "In our tests of χ⁽²⁾, from which the electrons' part follows, on 17 crystals with gaps over 1.5 eV in r²SCAN, a main entry was typically 15% from the one measured with infrared light and at worst 3 times it, in NaNO₂, and small entries were far rougher."}, "notes": ["The electrons' response keeps r²SCAN's own gap, which is about 4.0 eV on its k-mesh, though a mesh can miss the band edges. The electrons' part of r doesn't rest on the vibrations, and is given for its own best directions.", "The values leave out spin–orbit coupling.", "The remaining notes are on the crystal's structure and ground state.", "In a wide-gap oxide of Ti, V, Nb, Ta, Mo or W, the gap in r²SCAN is typically 0 to 15% below the measured edge of absorption, by our tests."], "caution": "Some of these results are doubtful; see the notes after them.", "values": {"largest_r_pm_per_V": null, "largest_n3r_pm_per_V": null, "largest_n3r_over_the_permittivity_along_the_field_pm_per_V": null, "largest_electrons_part_pm_per_V": 0.04, "refractive_indices_for_light_polarised": {"along a": 2.177, "along b": 2.196, "along c": 2.122}}, "structure": {"cell": {"a": 7.227, "b": 10.016, "c": 7.079}, "sites": [["Sc", "4a", 0.0466, 0, 0], ["Sc", "8c", 0.2302, 0.2649, 0.2396], ["Ta", "4a", 0.5034, 0, 0], ["O", "4b", 0, 0.1453, 0.25], ["O", "4b", 0, 0.417, 0.25], ["O", "4b", 0, 0.8743, 0.25], ["O", "8c", 0.1805, 0.367, 0.943], ["O", "8c", 0.2148, 0.3749, 0.5269]], "relaxed_in": "r²SCAN", "starting_structure": "a guess, made by putting other elements into another crystal's structure, and relaxing or resizing it with learned potentials"}, "ground_state": {"method": "r²SCAN", "program": "dft", "energy_above_hull_meV_per_atom": 95, "magnetic_order": "none"}, "notes_on_the_results": {"notes": ["No r is given. A vibration at Γ is imaginary, at 59i cm⁻¹, so in r²SCAN the crystal would distort, unless zero-point motion or heat holds it. The ions' response is given only at a minimum. That vibration's kinetic energy is 73% Sc and 23% O. Moving the atoms along the vibration at 59i cm⁻¹ would lower the space group to P2_1.", "The remaining notes are on the crystal's structure and ground state.", "Learned potentials relaxed some other structures of this formula and put them higher, and DFT didn't calculate them, so one may still be lower."]}, "run_times": {"this_property": ["r²SCAN DFPT Raman tensors and χ⁽²⁾ with their ground state (22 atoms, 3×3×3 k-mesh, 100-point k-mesh for the density and further k-points of its own for the field's response): 2.6 min on 16 vCPUs (AMD EPYC).", "r²SCAN DFPT Γ-point phonons, permittivity and Born charges with their ground state (22 atoms, 48 k-points, further k-points of its own for the field's response): 62 s on 16 vCPUs (AMD EPYC).", "Together these used 58 vCPU-minutes."]}}